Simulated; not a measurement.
{"property": "cleavage", "host": "WC", "host_structure": "WC-type", "plane": "(1 1 -2 0)", "series": ["The cleavage of WC-type WC", "The cleavage of WC-type crystals on (1 1 -2 0)"], "definition": "The work of separation is the energy to part the crystal at a cut, per unit area, and so is the sum of the two new faces' energies. The rigid one moves the two sides apart with no atom relaxed, and the traction is its slope with the opening. The cut is the one with the lowest relaxed work that was found in the plane's own cell, and the lowest work also counts any wider cell that was searched. Griffith's toughness is the stress intensity at which a sharp mode-I crack on this plane releases the lowest work, by anisotropic elasticity in plane strain. It is given as a range over the directions of the crack's front. It leaves out lattice trapping and plastic flow, so a ductile metal's real toughness is far higher. The z axis is the plane's normal, so a slab's upper face is (1 1 -2 0).", "method": "r²SCAN in VASP 6.6.1 (a patched build), on 22 atoms that are 16.0 Å thick, in a cell of 2.84 × 5.04 Å, with about 12.5 Å of vacuum once they're apart. The learned potential PET-MAD ranked 2 cuts of the plane's own cell, and searched the lowest for other forms, in 34 relaxations from shakes and bursts of heat. It searched 3 doubled cells likewise, for reconstructions and stepped cuts, in 986 more. r²SCAN then relaxed the starts that are listed, and every value and structure here is DFT's. No atom was added or removed, and a reconstruction of a longer period would be missed. Proposed forms in which a layer peels off were left out, since in a metastable crystal they begin another phase. So were clean faces on which the search's heat or hard shakes had put an atom on another element's site, or sunk one metal below another, which takes diffusion. The slab's middle, with 6 of its atoms, was held as in the crystal. The rest was relaxed on 50 k-points, and the energy is on 150 k-points, with Methfessel–Paxton smearing of 0.2 eV and, where its faces differ, a dipole correction. A relaxation had that only if the slab has a gap and its two vacuum levels differ by over 1 eV. The closed cell has the same points in the plane, and its cut was opened by lengthening its third vector, with fewer points along that as it opens, which can move the curve's tail by up to 3% of the work. All values are from plane waves to 600 eV and the PAW datasets W_sv_GW and C_GW_new. Stresses were corrected for the basis's Pulay stress. Moments, parallel on each face, were tried on any d elements among the atoms that lose bonds, and then also on any C or N that loses about three or more. A magnetic state is given if it's over 4 meV lower, so where moments are just setting in, a traction can be too high by a few per cent of the peak. PBEsol, RPBE and r²SCAN+rVV10 repeated the key energies, and the traction at r²SCAN's peak, as single points on its structures, strained to their own lattices, but for r²SCAN+rVV10, which is on r²SCAN's. The other functionals had the starting moments of r²SCAN's magnetic states, and tried no others. Bader's charges are from critic2. Neighbours are listed out to 2.68 Å, or to 1.22 times the nearest one's distance if that is more, and gaps are those on the k-mesh. There is no spin–orbit coupling, zero-point motion or temperature.", "known_errors": "The main method missed its check against published measurements, most of them taken from abstracts or at second hand: Griffith's toughness was off by 64% (1.3 MPa√m) at the median of 12 measured planes of metallic crystals, and too low in 9, as plastic flow adds to the real one, and the order was right in 60% of the pairs whose measurements differ by over 30%. The plane of lowest toughness was one that is seen to cleave most readily in 36 of 47 crystals. In a sample of planes, a finer k-mesh or a thicker slab moved the work by under 1%, but by 3% where a face reconstructs deeply. Single points in a second code, our DFT code, on the same structures gave most works within 2%, and all within about 4%. With dispersion a slab still attracts its images: twice the vacuum raised such functionals' works by up to 0.013 J/m², which is 3% of a layered crystal's. A harder search of the wider cells was then added wherever a wider form competes, except in metallic elements, but such a plane may have a still lower one. The traction is that of the cut of the lowest rigid work, and on the learned potential another cut's peak is over 10% lower in 4% of planes.", "doubts": ["Some of these results are doubtful; see the notes after them."], "rigid_work_of_separation_J_per_m2": {"r2SCAN": 9.2, "PBEsol": 9.38, "RPBE": 8.05, "r2SCAN+rVV10": 9.98}, "relaxed_work_of_separation_J_per_m2": {"r2SCAN": 8.08, "PBEsol": 8.34, "RPBE": 7.02, "r2SCAN+rVV10": 8.86}, "agreement_on_the_lowest_work": "The methods span 1.84 J/m², or 23% of their mean size.", "peak_traction_GPa": {"r2SCAN": 70.8, "PBEsol": 71.7, "RPBE": 64.2, "r2SCAN+rVV10": 72.8}, "agreement_on_the_traction": "The methods span 8.6 GPa, or 12% of their mean size.", "opening_at_the_peak_r2SCAN_ang": 0.55, "Griffith_toughness_r2SCAN_MPa_sqrt_m": [2.3, 2.45], "stiffness_along_the_normal_r2SCAN_GPa": 737, "cut": {"bonds_broken_in_the_cell": "4 W–C of 2.20 Å", "outermost_atoms": "1 W + 1 C on both faces", "gap_between_its_atomic_planes_ang": 1.46, "bonds_broken_per_nm2": 28.0, "rigid_work_per_broken_bond_r2SCAN_eV": 2.05}, "perfect_crystal_r2SCAN": {"space_group": "P-6m2 (187)", "conventional_cell_to_which_the_indices_refer": {"a_ang": 2.912, "c_ang": 2.836, "gamma": 120.0}, "atoms": [{"element": "W", "neighbours_ang": "6 C at 2.199", "bader_charge_e": 1.46}, {"element": "C", "neighbours_ang": "6 W at 2.199", "bader_charge_e": -1.46}]}, "rigid_opening_r2SCAN": {"columns": ["opening_ang", "energy_J_per_m2", "traction_GPa"], "rows": ["0 | 0.0 | 0.07", "0.15 | 0.315 | 38.7", "0.3 | 1.073 | 60.1", "0.45 | 2.056 | 69.4", "0.55 | 2.76 | 70.8", "0.6 | 3.113 | 70.4", "0.8 | 4.468 | 64.0", "1.05 | 5.9 | 50.3", "1.4 | 7.298 | 30.0", "1.9 | 8.282 | 12.4", "2.6 | 8.83 | 4.7", "3.6 | 9.097 | 1.42", "apart | 9.196 | –"]}, "starts_on_the_coarser_mesh_r2SCAN": [{"start": "the rigid cut", "work_J_per_m2": 8.09}, {"start": "a trial of moments", "work_J_per_m2": 8.08, "ended": "as the one given"}, {"start": "a shake of the best", "work_J_per_m2": 8.08}], "relaxed_slab_r2SCAN": {"work_function_eV": 4.8, "moment_muB_per_cell": 0.54, "outermost_atoms_of_either_face": [{"element": "W", "depth_ang": 0.0, "moved_outwards_ang": -0.11, "moved_sideways_ang": 0.09, "neighbours_ang": "2 C at 2.032, 2 C at 2.174", "bader_charge_e": 1.15, "moment_muB": 0.15}, {"element": "C", "depth_ang": 0.06, "moved_outwards_ang": -0.17, "moved_sideways_ang": 0.13, "neighbours_ang": "2 W at 2.032, 2 W at 2.147", "bader_charge_e": -1.25, "moment_muB": -0.02}, {"element": "C", "depth_ang": 1.34, "moved_outwards_ang": 0.0, "moved_sideways_ang": 0.02, "neighbours_ang": "2 W at 2.174, 2 W at 2.187, 2 W at 2.214", "bader_charge_e": -1.48, "moment_muB": 0.0}, {"element": "W", "depth_ang": 1.35, "moved_outwards_ang": 0.0, "moved_sideways_ang": 0.0, "neighbours_ang": "2 C at 2.147, 2 C at 2.187, 2 C at 2.205", "bader_charge_e": 1.54, "moment_muB": 0.0}], "structure": {"cell_ang": [[2.836, 0.0, 0.0], [0.0, 5.043, 0.0], [0.0, 0.0, 27.1]], "atoms_ang": ["W 0.000 4.949 6.357", "C -1.418 3.496 6.419", "W 0.000 7.568 7.707", "C -1.418 5.903 7.701", "W 0.000 10.090 9.171", "C -1.418 8.407 9.172", "W 0.000 12.606 10.617", "C -1.418 10.927 10.622", "W 0.000 15.130 12.074", "C -1.418 13.449 12.074", "W 0.000 17.652 13.530", "C -1.418 15.971 13.530", "W 0.000 20.174 14.985", "C -1.418 18.492 14.985", "W 0.000 22.693 16.442", "C -1.418 21.013 16.437", "W 0.000 25.220 17.888", "C -1.418 23.537 17.887", "W 0.000 27.741 19.352", "C -1.418 26.077 19.358", "W 0.000 30.166 20.702", "C -1.418 28.713 20.640"]}}, "notes_on_the_results": {"doubts": ["From either of two starts, a single point for PBEsol's value kept under half the moments of the state that it repeats, so it may be another magnetic state's.", "r²SCAN gave the host's atoms at the faces moments of up to 0.15 μB, though the crystal isn't a magnet. It tends to overstate metals' magnetism."]}, "run_times": ["r²SCAN relaxation of the crystal, in VASP (2 atoms): 256 s on 16 vCPUs (AMD EPYC).", "a search of cuts and their faces on the learned potential PET-MAD (22 atoms): 117 s on 16 vCPUs (Intel Xeon).", "r²SCAN relaxation of a slab, in VASP, 2 runs (22 atoms): 628 to 1,533 s each on 32 vCPUs (AMD EPYC, Intel Xeon).", "r²SCAN relaxation of a slab, from a shake, in VASP (22 atoms): 2,765 s on 32 vCPUs (AMD EPYC).", "r²SCAN single point of the closed cell, in VASP (22 atoms): 518 s on 32 vCPUs (AMD EPYC).", "r²SCAN single point of a slab, in VASP, 2 runs (22 atoms): 1,291 to 1,571 s each on 32 vCPUs (AMD EPYC).", "r²SCAN single point of a partly opened cut, in VASP, 11 runs (22 atoms): 314 to 2,846 s each on 32 vCPUs (AMD EPYC, Intel Xeon).", "PBEsol relaxation of the crystal, in VASP (2 atoms): 64 s on 16 vCPUs (AMD EPYC).", "PBEsol single point of the closed cell, in VASP (22 atoms): 253 s on 32 vCPUs (Intel Xeon).", "PBEsol single point of a slab, in VASP, 3 runs (22 atoms): 328 to 893 s each on 32 vCPUs (AMD EPYC).", "PBEsol single point of a partly opened cut, in VASP (22 atoms): 480 s on 32 vCPUs (AMD EPYC).", "RPBE relaxation of the crystal, in VASP (2 atoms): 47 s on 16 vCPUs (AMD EPYC).", "RPBE single point of the closed cell, in VASP (22 atoms): 256 s on 32 vCPUs (AMD EPYC).", "RPBE single point of a slab, in VASP, 3 runs (22 atoms): 332 to 1,104 s each on 32 vCPUs (AMD EPYC, Intel Xeon).", "RPBE single point of a partly opened cut, in VASP (22 atoms): 359 s on 32 vCPUs (Intel Xeon).", "r²SCAN+rVV10 single point of the closed cell, in VASP (22 atoms): 425 s on 32 vCPUs (Intel Xeon).", "r²SCAN+rVV10 single point of a slab, in VASP, 2 runs (22 atoms): 579 to 1,155 s each on 32 vCPUs (AMD EPYC, Intel Xeon).", "r²SCAN+rVV10 single point of a partly opened cut, in VASP (22 atoms): 685 s on 32 vCPUs (AMD EPYC).", "a search of faces in a wider cell on the learned potential PET-MAD, 6 runs (44 atoms): 285 to 1,261 s each on 16 vCPUs (AMD EPYC, Intel Xeon).", "r²SCAN phonons and stiffness of the unstrained crystal, in VASP (32 atoms): 1,684 s on 32 vCPUs (Intel Xeon)."]}